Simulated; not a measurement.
{"formula": "BaAuGe", "space_group": "P6_3/mmc", "property": "magnetic ordering temperature, exchange couplings and magnons", "method": {"name": "r²SCAN linear response, with a classical Monte Carlo", "program": "The DFT code and UppASD 6.0.2"}, "notes": ["The spins are turned slightly, with all the electrons free to relax, and the energy is mapped on E = −Σ J e·e over pairs of unit vectors, so a positive J favours parallel spins.", "The model leaves out anisotropy, which can hold a collinear order against a small gain.", "The Curie–Weiss temperature is much rougher than an ordering temperature, and can have the wrong sign where couplings compete.", "A coupling's neighbours are the number of such pairs that an atom of its first site has, on average.", "The values leave out spin–orbit coupling."], "caution": "Some of these results are doubtful; see the notes after them.", "structure": {"cell": {"a": 4.463, "c": 9.82}, "sites": [["Ba", "2a", 0, 0, 0], ["Au", "2c", "1/3", "2/3", 0.25], ["Ge", "2d", "1/3", "2/3", 0.75]], "relaxed_in": "r²SCAN", "starting_structure": "a calculated one from the Alexandria database"}, "values": {"curie_temperature_K": null, "mean_field_temperature_K": null, "curie_weiss_temperature_K": 14, "model_keeps_the_order": false, "magnon_bandwidth_meV": null, "mean_spins_with_what_they_induce_μB": {"Ge": 0.16}, "chief_couplings": [{"pair": "Ge–Ge", "distance_Å": 4.46, "neighbours": 6, "J_meV": 0.45}, {"pair": "Ge–Ge", "distance_Å": 5.55, "neighbours": 6, "J_meV": -0.07}, {"pair": "Ge–Ge", "distance_Å": 7.73, "neighbours": 6, "J_meV": 0.22}, {"pair": "Ge–Ge", "distance_Å": 8.93, "neighbours": 6, "J_meV": 0.08}, {"pair": "Ge–Ge", "distance_Å": 10.51, "neighbours": 12, "J_meV": -0.02}]}, "ground_state": {"method": "r²SCAN", "program": "dft", "energy_above_hull_meV_per_atom": 35, "magnetic_order": "ferromagnetic", "kind_of_order_is_decided_in_this_method": false}, "notes_on_the_results": {"notes": ["No d or f shell in it has a moment of over 0.25 μB, so the model takes the atoms with the largest moments for its spins. Such moments needn't act as rigid spins, so its temperatures may be far off.", "In this calculation it is a metal.", "All of one atom's couplings add up to: Ge +3.54 meV. The model fades them out between 12 and 24 Å, and each sum is of the faded ones, though the chief couplings are given whole.", "Cooled in UppASD, the model ends in another collinear order, 1.3 meV per spin below this order. That gain is 42.4% of the cooled state's energy. In that state the Ge–Ge pairs at 5.55 Å that are parallel in this order have a mean cosine of −1.00, and the Ge–Ge pairs at 10.51 Å that are parallel in this order have a mean cosine of −1.00.", "In a classical Monte Carlo (UppASD) the cooled state orders at 21 K, against 24 K in mean field. Since that state isn't the collinear order that was calculated, neither of its temperatures is given as a value. Couplings from small turns may not hold so far from the calculated order, so they suggest only that turning some spins would lower it. Moments this small change their size as they turn, which the model leaves out, so the temperatures may be wrong by a factor of two or more.", "The response is on a k-mesh of 605 points, with a smearing of 0.1 eV.", "A metal's distant couplings converge slowly. In our test on 142 metals of up to 16 atoms, by the force theorem, a k-mesh 1.5 times as fine, with the couplings faded out by 36 Å, changed the mean-field temperature by a median 1%. It changed those stiffnesses and magnon speeds that we would give as values by a median 3%, and one in ten by over 14%, and it reversed the order's stability against small turns in 9 of the metals.", "The remaining notes are on the crystal's structure and ground state.", "The magnetic order is undecided, since the lowest states are too close to rank with confidence. DFT often gives a metal weak moments that the real one lacks, so this one's may not be real."]}, "run_times": {"this_property": ["r²SCAN single point (6 atoms, 108 k-points, spin-polarised, light settings): 15 s on 4 vCPUs (Intel Xeon).", "r²SCAN single point with exchange couplings (6 atoms, 605 k-points, spin-polarised): 4.0 min on 8 vCPUs (Intel Xeon).", "UppASD, classical Heisenberg Monte Carlo temperature scan with the model's ground state (2 spins and 694 couplings per cell, supercells of some thousands of spins): 8.9 min on 2 vCPUs (AMD EPYC).", "Together these used 51 vCPU-minutes."]}}